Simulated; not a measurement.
{"formula": "Y3ScO6", "space_group": "Cmc2_1", "property": "infrared spectrum", "method": {"name": "r²SCAN, from the harmonic vibrations at Γ and the Born charges", "program": "dft", "known_error": "In our tests of r²SCAN on 200 measured infrared and Raman lines of 41 crystals, half of the frequencies were within 1.6% and nine in ten within 7%, soft ones worst, but no intensity was compared with a measurement."}, "notes": ["By symmetry, the optical modes are 13A2, seen in Raman spectra alone; and 16A1 + 12B1 + 16B2, seen in both Raman and infrared spectra.", "Only a few kinds of bond are examined in naming a mode's motion, so it may also stretch others.", "The lines are at their harmonic, transverse frequencies. Stability away from Γ wasn't calculated. Intensities are areas, averaged over directions and for a mole of the formula as it's written. A relative one has the largest as 100, and is null where symmetry forbids the line. Brackets give the direction of the field that is absorbed. Only the main shares of the kinetic energy are given.", "The remaining notes are on the crystal's structure and ground state.", "The gap in r²SCAN is typically 20 to 30% too narrow, by our tests."], "caution": "The crystal's structure or ground state is in some doubt; see the notes after the results.", "structure": {"cell": {"a": 8.909, "b": 10.938, "c": 5.533}, "sites": [["Y", "4a", 0, 0.1028, 0], ["Y", "8b", 0.1998, 0.3874, 0.053], ["Sc", "4a", 0, 0.3388, 0.57], ["O", "4a", 0, 0.2775, 0.2254], ["O", "4a", 0, 0.4825, 0.8346], ["O", "8b", 0.1557, 0.2477, 0.7494], ["O", "8b", 0.1608, 0.0147, 0.2743]], "relaxed_in": "r²SCAN", "starting_structure": "a calculated one from the Alexandria database"}, "values": {"infrared_active_lines": 44, "strongest_line_cm-1": 309, "its_intensity_km_per_mol": 1311, "total_intensity_km_per_mol": 8935, "highest_polar_longitudinal_frequency_cm-1": 693, "lines": [{"frequency_cm-1": 84, "symmetry": "A2", "relative_intensity": null, "raman_active": true, "kinetic_energy": "Y 66%, O 19%, Sc 15%"}, {"frequency_cm-1": 112, "symmetry": "A1 (∥ c)", "relative_intensity": 4, "raman_active": true, "kinetic_energy": "Y 46%, Sc 28%, O 25%"}, {"frequency_cm-1": 120, "symmetry": "B1 (∥ a)", "relative_intensity": 0, "raman_active": true, "kinetic_energy": "Y 87%"}, {"frequency_cm-1": 129, "symmetry": "A2", "relative_intensity": null, "raman_active": true, "kinetic_energy": "Y 85%"}, {"frequency_cm-1": 132, "symmetry": "B2 (∥ b)", "relative_intensity": 3, "raman_active": true, "kinetic_energy": "Y 80%"}, {"frequency_cm-1": 136, "symmetry": "A1 (∥ c)", "relative_intensity": 6, "raman_active": true, "kinetic_energy": "Y 72%, O 24%"}, {"frequency_cm-1": 155, "symmetry": "B1 (∥ a)", "relative_intensity": 3, "raman_active": true, "kinetic_energy": "Y 76%"}, {"frequency_cm-1": 161, "symmetry": "B2 (∥ b)", "relative_intensity": 0, "raman_active": true, "kinetic_energy": "Y 83%"}, {"frequency_cm-1": 165, "symmetry": "A1 (∥ c)", "relative_intensity": 0, "raman_active": true, "kinetic_energy": "Y 96%"}, {"frequency_cm-1": 171, "symmetry": "A2", "relative_intensity": null, "raman_active": true, "kinetic_energy": "Y 77%"}, {"frequency_cm-1": 190, "symmetry": "A2", "relative_intensity": null, "raman_active": true, "kinetic_energy": "Y 79%"}, {"frequency_cm-1": 200, "symmetry": "A1 (∥ c)", "relative_intensity": 6, "raman_active": true, "kinetic_energy": "O 46%, Y 35%, Sc 19%"}, {"frequency_cm-1": 202, "symmetry": "B2 (∥ b)", "relative_intensity": 0, "raman_active": true, "kinetic_energy": "Y 69%, Sc 18%"}, {"frequency_cm-1": 204, "symmetry": "B1 (∥ a)", "relative_intensity": 26, "raman_active": true, "kinetic_energy": "O 49%, Y 48%"}, {"frequency_cm-1": 221, "symmetry": "A2", "relative_intensity": null, "raman_active": true, "kinetic_energy": "O 53%, Y 24%, Sc 23%"}, {"frequency_cm-1": 227, "symmetry": "B2 (∥ b)", "relative_intensity": 1, "raman_active": true, "kinetic_energy": "Y 70%, Sc 26%"}, {"frequency_cm-1": 236, "symmetry": "B2 (∥ b)", "relative_intensity": 33, "raman_active": true, "kinetic_energy": "Y 52%, O 28%, Sc 20%"}, {"frequency_cm-1": 242, "symmetry": "A1 (∥ c)", "relative_intensity": 16, "raman_active": true, "kinetic_energy": "O 61%, Y 38%"}, {"frequency_cm-1": 245, "symmetry": "A2", "relative_intensity": null, "raman_active": true, "kinetic_energy": "O 66%, Y 25%"}, {"frequency_cm-1": 245, "symmetry": "B1 (∥ a)", "relative_intensity": 2, "raman_active": true, "kinetic_energy": "O 39%, Sc 34%, Y 27%"}, {"frequency_cm-1": 273, "symmetry": "B1 (∥ a)", "relative_intensity": 0, "raman_active": true, "kinetic_energy": "O 61%, Y 39%"}, {"frequency_cm-1": 277, "symmetry": "A1 (∥ c)", "relative_intensity": 0, "raman_active": true, "kinetic_energy": "Y 75%"}, {"frequency_cm-1": 280, "symmetry": "A2", "relative_intensity": null, "raman_active": true, "kinetic_energy": "O 70%, Y 29%"}, {"frequency_cm-1": 286, "symmetry": "B2 (∥ b)", "relative_intensity": 7, "raman_active": true, "kinetic_energy": "O 69%, Y 20%"}, {"frequency_cm-1": 296, "symmetry": "A1 (∥ c)", "relative_intensity": 45, "raman_active": true, "kinetic_energy": "O 77%, Y 16%"}, {"frequency_cm-1": 304, "symmetry": "B1 (∥ a)", "relative_intensity": 4, "raman_active": true, "kinetic_energy": "O 90%"}, {"frequency_cm-1": 309, "symmetry": "B1 (∥ a)", "relative_intensity": 100, "raman_active": true, "kinetic_energy": "O 67%, Y 28%"}, {"frequency_cm-1": 316, "symmetry": "A1 (∥ c)", "relative_intensity": 39, "raman_active": true, "kinetic_energy": "O 86%", "motion": "stretches Sc–O"}, {"frequency_cm-1": 325, "symmetry": "A1 (∥ c)", "relative_intensity": 14, "raman_active": true, "kinetic_energy": "O 48%, Sc 31%, Y 21%"}, {"frequency_cm-1": 328, "symmetry": "A2", "relative_intensity": null, "raman_active": true, "kinetic_energy": "O 92%"}, {"frequency_cm-1": 336, "symmetry": "B2 (∥ b)", "relative_intensity": 41, "raman_active": true, "kinetic_energy": "O 76%"}, {"frequency_cm-1": 350, "symmetry": "B2 (∥ b)", "relative_intensity": 68, "raman_active": true, "kinetic_energy": "O 56%, Y 27%, Sc 17%"}, {"frequency_cm-1": 353, "symmetry": "A1 (∥ c)", "relative_intensity": 31, "raman_active": true, "kinetic_energy": "O 61%, Sc 23%, Y 16%"}, {"frequency_cm-1": 359, "symmetry": "B1 (∥ a)", "relative_intensity": 21, "raman_active": true, "kinetic_energy": "O 92%"}, {"frequency_cm-1": 375, "symmetry": "A2", "relative_intensity": null, "raman_active": true, "kinetic_energy": "O 97%"}, {"frequency_cm-1": 377, "symmetry": "B1 (∥ a)", "relative_intensity": 5, "raman_active": true, "kinetic_energy": "O 93%"}, {"frequency_cm-1": 383, "symmetry": "A2", "relative_intensity": null, "raman_active": true, "kinetic_energy": "O 91%"}, {"frequency_cm-1": 406, "symmetry": "B1 (∥ a)", "relative_intensity": 5, "raman_active": true, "kinetic_energy": "O 95%"}, {"frequency_cm-1": 419, "symmetry": "A1 (∥ c)", "relative_intensity": 39, "raman_active": true, "kinetic_energy": "O 90%"}, {"frequency_cm-1": 421, "symmetry": "B2 (∥ b)", "relative_intensity": 11, "raman_active": true, "kinetic_energy": "O 80%"}, {"frequency_cm-1": 422, "symmetry": "A2", "relative_intensity": null, "raman_active": true, "kinetic_energy": "O 94%"}, {"frequency_cm-1": 422, "symmetry": "A1 (∥ c)", "relative_intensity": 6, "raman_active": true, "kinetic_energy": "O 90%"}, {"frequency_cm-1": 432, "symmetry": "B2 (∥ b)", "relative_intensity": 26, "raman_active": true, "kinetic_energy": "O 85%"}, {"frequency_cm-1": 443, "symmetry": "A1 (∥ c)", "relative_intensity": 28, "raman_active": true, "kinetic_energy": "O 74%, Sc 23%"}, {"frequency_cm-1": 460, "symmetry": "B2 (∥ b)", "relative_intensity": 0, "raman_active": true, "kinetic_energy": "O 72%, Sc 20%", "motion": "stretches Sc–O"}, {"frequency_cm-1": 472, "symmetry": "B2 (∥ b)", "relative_intensity": 8, "raman_active": true, "kinetic_energy": "O 98%"}, {"frequency_cm-1": 497, "symmetry": "B1 (∥ a)", "relative_intensity": 20, "raman_active": true, "kinetic_energy": "O 74%, Sc 25%", "motion": "stretches Sc–O"}, {"frequency_cm-1": 510, "symmetry": "A1 (∥ c)", "relative_intensity": 4, "raman_active": true, "kinetic_energy": "O 95%"}, {"frequency_cm-1": 521, "symmetry": "B2 (∥ b)", "relative_intensity": 3, "raman_active": true, "kinetic_energy": "O 95%"}, {"frequency_cm-1": 531, "symmetry": "A2", "relative_intensity": null, "raman_active": true, "kinetic_energy": "O 93%"}, {"frequency_cm-1": 541, "symmetry": "B2 (∥ b)", "relative_intensity": 0, "raman_active": true, "kinetic_energy": "O 90%"}, {"frequency_cm-1": 564, "symmetry": "A1 (∥ c)", "relative_intensity": 17, "raman_active": true, "kinetic_energy": "O 94%", "motion": "stretches Sc–O"}, {"frequency_cm-1": 574, "symmetry": "B1 (∥ a)", "relative_intensity": 23, "raman_active": true, "kinetic_energy": "O 95%"}, {"frequency_cm-1": 603, "symmetry": "A2", "relative_intensity": null, "raman_active": true, "kinetic_energy": "O 84%", "motion": "stretches Sc–O"}, {"frequency_cm-1": 605, "symmetry": "B2 (∥ b)", "relative_intensity": 0, "raman_active": true, "kinetic_energy": "O 99%"}, {"frequency_cm-1": 629, "symmetry": "A1 (∥ c)", "relative_intensity": 0, "raman_active": true, "kinetic_energy": "O 89%", "motion": "stretches Sc–O"}, {"frequency_cm-1": 651, "symmetry": "B2 (∥ b)", "relative_intensity": 12, "raman_active": true, "kinetic_energy": "O 95%", "motion": "stretches Sc–O"}]}, "ground_state": {"method": "r²SCAN", "program": "dft", "energy_above_hull_meV_per_atom": 66, "magnetic_order": "none"}, "notes_on_the_results": {"notes": ["The Born charges, as means over directions and each element's atoms, are 3.75 for Y, 3.45 for Sc and −2.45 for O. A line's dipole needn't follow from the mean Born charges, since their principal values run from 2.93 to 4.22 for Sc and from −3.22 to −1.84 for O.", "The remaining notes are on the crystal's structure and ground state.", "The crystal lies 66 meV per atom above another structure of this formula, one built by analogy with a form of Ho₃ScO₆, in space group R-3."]}, "run_times": {"this_property": ["r²SCAN DFPT Γ-point phonons, permittivity and Born charges with their ground state (20 atoms, 36 k-points, further k-points of its own for the field's response): 52 s on 16 vCPUs (AMD EPYC)."]}}